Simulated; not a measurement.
{"formula": "NbCo2Ni", "space_group": "R-3m", "property": "relaxed structure and formation energy", "method": {"name": "r²SCAN", "program": "dft", "known_error": "On magnetic metals in our tests, it missed measured formation enthalpies by 0.08 eV per atom and volumes by 2% on average. Its competing phases and elements may have used any of our builds. Put on one zero, their energies agreed within 0.13 meV per atom in nine of ten, but about one magnetic run in fifty ended in another state."}, "notes": ["A learned potential took the relaxation's first steps, and DFT finished it. No distortion of lower symmetry was looked for, except any that an order of spins or orbitals brings, so the crystal may be unstable against one.", "The hull is built from a list of measured and predicted phases of these elements, in the same method. Most of those were relaxed by a learned potential and then loosely by DFT, which in a few left the potential's cell as it was.", "In our tests the cohesive energies of 22 transition metals missed by 0.4 eV per atom on average, and a compound carries its elements' errors in proportion.", "The states at the Fermi level are averaged over about 0.1 eV.", "A label such as Nb1 counts that element's sites, in the structure's order.", "The formation energy is relative to bcc Nb, ferromagnetic fcc Co (lower in r²SCAN than its usual form) and ferromagnetic fcc Ni.", "Our list of phases has no other structure of this formula, so none was compared.", "r²SCAN puts the magnetic metals Cr, Fe and Co too low in energy beside many of their compounds, so one that has been made can seem unstable, most of all where that element is among its competing phases. In our tests, the formation energies of CoSb, Co₂P, Zr₂Co, HfCo₂, FeGe, FeSi and Cr₃Si lay about 0.1 to 0.2 eV per atom above measured ones, but those of Pt's alloys with Cr or Fe (CrPt₃, FePt, FePt₃ and Fe₃Pt) lay about as far below.", "r²SCAN can give a metal moments that are too large, or that the real one lacks, and can choose the wrong order."], "caution": "Some of these results are doubtful; see the notes after them.", "values": {"formation_energy_eV_per_atom": -0.122, "energy_above_hull_meV_per_atom": 14, "cohesive_energy_eV_per_atom": 5.26, "band_gap_eV": 0.0, "states_at_fermi_level_per_eV_per_atom": 0.48, "unenhanced_sommerfeld_coefficient_mJ_per_K2_per_mol_of_atoms": 1.12, "density_g_per_cm3": 9.41, "volume_Å3_per_atom": 11.89, "magnetic_order": "ferromagnetic", "kind_of_order_is_decided_in_this_method": false, "net_moment_μB_per_formula_unit": 0.95, "dimensions_of_bonding": 3, "is_polar": false, "nearest_neighbours_Å": {"Co–Co": 2.43, "Co–Ni": 2.52, "Nb–Co": 2.52, "Nb–Ni": 2.57}, "neighbours": {"Nb1": "6 Ni at 2.57 Å and 6 Co at 2.59 Å [cuboctahedron]", "Nb2": "9 Co (3 at 2.52 and 6 at 2.58 Å) and 3 Ni at 2.65 Å [anticuboctahedron]", "Co": "6 Co (2 at 2.43, 2 at 2.53 and 2 at 2.72 Å), 2 Ni at 2.52 Å and 4 Nb (1 at 2.52, 2 at 2.58 and 1 at 2.59 Å) [anticuboctahedron]", "Ni": "4 Co at 2.52 Å, 4 Nb (2 at 2.57 and 2 at 2.65 Å) and 4 Ni at 2.57 Å [cuboctahedron]"}, "shortest_distances_of_other_pairs_Å": {"Nb–Nb": 3.49}, "lowest_mixture_of_other_formulas": [{"formula": "NbCo", "space_group": "Pm-3m", "share_of_atoms": 0.333, "formation_energy_eV_per_atom": -0.127, "structure_is_from": "the Materials Project"}, {"formula": "NbNi3", "space_group": "Pmmn", "share_of_atoms": 0.333, "formation_energy_eV_per_atom": -0.281, "structure_is_from": "the Materials Project"}, {"formula": "Co", "share_of_atoms": 0.333}], "energy_above_that_mixture_meV_per_atom": 14}, "structure": {"cell": {"a": 5.143, "c": 18.678}, "sites": [["Nb", "3a", 0, 0, 0], ["Nb", "6c", 0, 0, 0.2159], ["Co", "18h", 0.1573, 0.8427, 0.5564], ["Ni", "9e", 0.5, 0, 0]], "relaxed_in": "r²SCAN", "before_relaxation": {"source": "a guess, made by putting other elements into another crystal's structure, and relaxing or resizing it with learned potentials", "space_group": "R-3m", "cell": {"a": 5.152, "c": 18.681}, "sites": [["Nb", "3a", 0, 0, 0], ["Nb", "6c", 0, 0, 0.216], ["Co", "18h", 0.158, 0.842, 0.5565], ["Ni", "9e", 0.5, 0, 0]]}}, "notes_on_the_results": {"notes": ["The relaxed crystal is itself among the listed phases, one built by analogy with a form of VCo₂Ni.", "The magnetic order is undecided, since the lowest states are too close to rank with confidence."]}, "run_times": {"relaxation_and_ground_state": ["The learned potential PET-OMat, first guess at the structure, which DFT may not use (12 atoms): 10 s on 4 vCPUs (AMD EPYC).", "r²SCAN single point, 4 runs (12 atoms): from 15 s (320 k-points, light settings) to 28 s (400 k-points, spin-polarised, light settings) on 4 vCPUs (AMD EPYC), summing to 85 s.", "r²SCAN single point, 17 runs (spin-polarised): from 15 s (12 atoms, 675 k-points) to 90 s (24 atoms, 392 k-points) on 16 vCPUs (AMD EPYC), summing to 10 min.", "r²SCAN relaxation, 4 runs (spin-polarised): from 18 s (12 atoms, 245 k-points, 6 steps) to 1.7 min (24 atoms, 162 k-points, 6 steps) on 16 vCPUs (AMD EPYC), summing to 3.6 min.", "r²SCAN single point (12 atoms, 320 k-points, spin-polarised, light settings): 2.0 min on 4 vCPUs (AMD EPYC).", "r²SCAN single point (12 atoms, 320 k-points, spin-polarised, light settings): 2.3 min on 16 vCPUs (AMD EPYC).", "r²SCAN single point with band energies (12 atoms, 784 k-points, bands at 165 k-points, spin-polarised): 26 s on 16 vCPUs (AMD EPYC).", "Together these used 4.7 vCPU-hours."]}}